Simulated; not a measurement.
{"formula": "Cs2KAl3F12", "space_group": "R-3m", "property": "elastic stiffness", "method": {"name": "r²SCAN, from the stresses under strains of about 1% with the atoms relaxed, at 0 K", "program": "dft", "known_error": "In our tests of r²SCAN on semiconductors and insulators without moments, the bulk modulus was typically 6% from the measured one (167 crystals), and the shear modulus 4%, mostly too high (57)."}, "notes": ["The constants are the independent ones, in Voigt's notation, with x along a and y in the plane of a and b.", "The remaining notes are on the crystal's structure and ground state.", "The gap of a halide in r²SCAN is typically 25 to 35% too narrow, by our tests."], "structure": {"cell": {"a": 7.07, "c": 18.76}, "sites": [["Cs", "6c", 0, 0, 0.3829], ["K", "3a", 0, 0, 0], ["Al", "9d", 0.5, 0, 0.5], ["F", "18h", 0.1244, 0.8756, 0.1597], ["F", "18h", 0.1541, 0.8459, 0.7402]], "relaxed_in": "r²SCAN", "starting_structure": "a calculated one from the Materials Cloud three-dimensional crystals database, as copied in the data set Massive Atomic Diversity"}, "values": {"bulk_modulus_GPa": null, "shear_modulus_GPa": null, "young_modulus_GPa": null, "poisson_ratio": null, "elastically_stable": false, "elastic_constants_GPa": {"C11": 114, "C12": 37.2, "C13": 21.7, "C33": 57.5, "C44": -9.2, "C14": -5.9}, "density_g_per_cm3": 3.77}, "ground_state": {"method": "r²SCAN", "program": "dft", "energy_above_hull_meV_per_atom": 0, "magnetic_order": "none"}, "notes_on_the_results": {"notes": ["The crystal is mechanically unstable, and has no moduli: a strain in the proportions ε₁ = 0.1, ε₂ = −0.1, ε₄ = 1 lowers its energy."]}, "run_times": {"this_property": ["r²SCAN relaxation in a fixed cell for the elastic constants, 5 runs (18 atoms, 4×4×4 k-mesh): from 7 s (1 step) to 18 s (6 steps) on 16 vCPUs (AMD EPYC), summing to 69 s."]}}